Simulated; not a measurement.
{"formula": "Ba7Ta3O15", "space_group": "P1", "property": "infrared spectrum", "method": {"name": "r²SCAN, from the harmonic vibrations at Γ and the Born charges, with those charges from Berry phases, and with the electronic permittivity in HSE06", "program": "dft", "known_error": "In our tests of r²SCAN on 200 measured infrared and Raman lines of 41 crystals, half of the frequencies were within 1.6% and nine in ten within 7%, soft ones worst, but no intensity was compared with a measurement; none of those tests was on a magnet."}, "notes": ["In our tests HSE06's electronic permittivity was 5% below the measured one in MnO, and 7 to 25% below PBEsol+U's in four oxides.", "By symmetry, the optical modes are 147A, seen in both Raman and infrared spectra.", "Only a few kinds of bond are examined in naming a mode's motion, so it may also stretch others.", "The lines are at their harmonic, transverse frequencies. Stability away from Γ wasn't calculated. Intensities are areas, averaged over directions and for a mole of the formula as it's written. A relative one has the largest as 100. Only the main shares of the kinetic energy are given.", "The values leave out spin–orbit coupling.", "The remaining notes are on the crystal's structure and ground state.", "Where the moments lie on non-metals, the gap in r²SCAN can be far narrower than a hybrid functional's.", "r²SCAN can choose the wrong magnetic order, or give one to a crystal that really has none."], "caution": "Some of these results are doubtful; see the notes after them.", "structure": {"cell": {"a": 9.007, "b": 10.622, "c": 10.641, "alpha": 79.57, "beta": 64.62, "gamma": 64.59}, "sites": [["Ba", "1a", 0, 0, 0], ["Ba", "1a", -0.0202, 0.9268, 0.6556], ["Ba", "1a", 0.0643, 0.1371, 0.2728], ["Ba", "1a", 0.1602, 0.332, 0.84], ["Ba", "1a", 0.1733, 0.4689, 0.1727], ["Ba", "1a", 0.2986, 0.5133, 0.4324], ["Ba", "1a", 0.3932, 0.7207, 0.0558], ["Ba", "1a", 0.4093, 0.9215, 0.6488], ["Ba", "1a", 0.5027, 0.1258, 0.2655], ["Ba", "1a", 0.6323, 0.1729, 0.5311], ["Ba", "1a", 0.6625, 0.3238, 0.856], ["Ba", "1a", 0.7265, 0.5164, 0.4435], ["Ba", "1a", 0.8129, 0.6518, 0.7078], ["Ba", "1a", 0.8212, 0.7292, 0.0651], ["Ta", "1a", 0.0886, 0.2238, 0.5696], ["Ta", "1a", 0.312, 0.6158, 0.7481], ["Ta", "1a", 0.4059, 0.8236, 0.3522], ["Ta", "1a", 0.4842, 0.0419, 0.958], ["Ta", "1a", 0.7188, 0.4259, 0.1355], ["Ta", "1a", 0.9345, 0.8238, 0.3555], ["O", "1a", 0.0444, 0.757, 0.1625], ["O", "1a", 0.0629, 0.0976, 0.7326], ["O", "1a", 0.1309, 0.5811, 0.708], ["O", "1a", 0.14, 0.826, 0.3619], ["O", "1a", 0.1539, 0.2983, 0.3801], ["O", "1a", 0.1444, 0.792, 0.8286], ["O", "1a", 0.2495, 0.0081, 0.4444], ["O", "1a", 0.3347, -0.025, 0.9274], ["O", "1a", 0.2962, 0.5026, 0.9052], ["O", "1a", 0.3294, 0.1886, 0.557], ["O", "1a", 0.3234, 0.1962, 0.0821], ["O", "1a", 0.3462, 0.7317, 0.5378], ["O", "1a", 0.4271, 0.9153, 0.166], ["O", "1a", 0.4283, 0.444, 0.6239], ["O", "1a", 0.4964, 0.4307, 0.1338], ["O", "1a", 0.5231, 0.1556, 0.8021], ["O", "1a", 0.5175, 0.6407, 0.2605], ["O", "1a", 0.5368, 0.6213, 0.7149], ["O", "1a", 0.6174, 0.8238, 0.3449], ["O", "1a", 0.7063, 0.8659, 0.8731], ["O", "1a", 0.6578, 0.3495, 0.3242], ["O", "1a", 0.6949, 0.0293, 0.9948], ["O", "1a", 0.7335, 0.5574, 0.9745], ["O", "1a", 0.7642, 0.8891, 0.547], ["O", "1a", 0.8335, 0.0135, 0.2883], ["O", "1a", 0.8809, 0.2655, 0.0267], ["O", "1a", 0.8954, 0.4684, 0.1641], ["O", "1a", 0.8858, 0.209, 0.5529], ["O", "1a", 0.9556, 0.3857, 0.6783], ["O", "1a", 0.9594, 0.6332, 0.4192]], "relaxed_in": "r²SCAN", "starting_structure": "a guess, made by putting other elements into another crystal's structure, and relaxing or resizing it with learned potentials"}, "values": {"infrared_active_lines": 147, "strongest_line_cm-1": 297, "its_intensity_km_per_mol": 1213, "total_intensity_km_per_mol": 20987, "highest_polar_longitudinal_frequency_cm-1": 804, "lines": [{"frequency_cm-1": 31, "symmetry": "A", "relative_intensity": 1, "raman_active": true, "kinetic_energy": "Ba 47%, O 43%"}, {"frequency_cm-1": 37, "symmetry": "A", "relative_intensity": 4, "raman_active": true, "kinetic_energy": "Ba 59%, O 25%, Ta 16%"}, {"frequency_cm-1": 41, "symmetry": "A", "relative_intensity": 4, "raman_active": true, "kinetic_energy": "Ba 78%"}, {"frequency_cm-1": 47, "symmetry": "A", "relative_intensity": 0, "raman_active": true, "kinetic_energy": "Ba 83%"}, {"frequency_cm-1": 49, "symmetry": "A", "relative_intensity": 0, "raman_active": true, "kinetic_energy": "Ba 73%"}, {"frequency_cm-1": 50, "symmetry": "A", "relative_intensity": 2, "raman_active": true, "kinetic_energy": "Ba 78%"}, {"frequency_cm-1": 55, "symmetry": "A", "relative_intensity": 0, "raman_active": true, "kinetic_energy": "Ba 79%"}, {"frequency_cm-1": 57, "symmetry": "A", "relative_intensity": 8, "raman_active": true, "kinetic_energy": "Ba 86%"}, {"frequency_cm-1": 59, "symmetry": "A", "relative_intensity": 0, "raman_active": true, "kinetic_energy": "Ba 77%"}, {"frequency_cm-1": 61, "symmetry": "A", "relative_intensity": 3, "raman_active": true, "kinetic_energy": "Ba 83%"}, {"frequency_cm-1": 62, "symmetry": "A", "relative_intensity": 4, "raman_active": true, "kinetic_energy": "Ba 74%, O 16%"}, {"frequency_cm-1": 65, "symmetry": "A", "relative_intensity": 3, "raman_active": true, "kinetic_energy": "Ba 74%"}, {"frequency_cm-1": 67, "symmetry": "A", "relative_intensity": 3, "raman_active": true, "kinetic_energy": "Ba 76%"}, {"frequency_cm-1": 68, "symmetry": "A", "relative_intensity": 0, "raman_active": true, "kinetic_energy": "Ba 71%, Ta 17%"}, {"frequency_cm-1": 69, "symmetry": "A", "relative_intensity": 2, "raman_active": true, "kinetic_energy": "Ba 67%, Ta 20%"}, {"frequency_cm-1": 70, "symmetry": "A", "relative_intensity": 0, "raman_active": true, "kinetic_energy": "Ba 71%, Ta 19%"}, {"frequency_cm-1": 74, "symmetry": "A", "relative_intensity": 11, "raman_active": true, "kinetic_energy": "Ba 74%"}, {"frequency_cm-1": 76, "symmetry": "A", "relative_intensity": 0, "raman_active": true, "kinetic_energy": "Ba 82%"}, {"frequency_cm-1": 79, "symmetry": "A", "relative_intensity": 0, "raman_active": true, "kinetic_energy": "Ba 73%"}, {"frequency_cm-1": 81, "symmetry": "A", "relative_intensity": 1, "raman_active": true, "kinetic_energy": "Ba 65%, Ta 22%"}, {"frequency_cm-1": 82, "symmetry": "A", "relative_intensity": 0, "raman_active": true, "kinetic_energy": "Ba 74%, Ta 16%"}, {"frequency_cm-1": 84, "symmetry": "A", "relative_intensity": 1, "raman_active": true, "kinetic_energy": "Ba 54%, Ta 29%, O 17%"}, {"frequency_cm-1": 86, "symmetry": "A", "relative_intensity": 6, "raman_active": true, "kinetic_energy": "Ba 75%, Ta 16%"}, {"frequency_cm-1": 87, "symmetry": "A", "relative_intensity": 2, "raman_active": true, "kinetic_energy": "Ba 57%, Ta 28%"}, {"frequency_cm-1": 91, "symmetry": "A", "relative_intensity": 5, "raman_active": true, "kinetic_energy": "Ba 43%, Ta 39%, O 18%"}, {"frequency_cm-1": 93, "symmetry": "A", "relative_intensity": 0, "raman_active": true, "kinetic_energy": "Ba 66%, Ta 18%, O 16%"}, {"frequency_cm-1": 93, "symmetry": "A", "relative_intensity": 2, "raman_active": true, "kinetic_energy": "Ba 59%, Ta 23%, O 18%"}, {"frequency_cm-1": 94, "symmetry": "A", "relative_intensity": 4, "raman_active": true, "kinetic_energy": "Ba 64%, Ta 22%"}, {"frequency_cm-1": 95, "symmetry": "A", "relative_intensity": 2, "raman_active": true, "kinetic_energy": "Ba 61%, Ta 24%, O 15%"}, {"frequency_cm-1": 100, "symmetry": "A", "relative_intensity": 3, "raman_active": true, "kinetic_energy": "Ba 65%, O 18%, Ta 18%"}, {"frequency_cm-1": 100, "symmetry": "A", "relative_intensity": 0, "raman_active": true, "kinetic_energy": "Ba 72%, Ta 19%"}, {"frequency_cm-1": 101, "symmetry": "A", "relative_intensity": 3, "raman_active": true, "kinetic_energy": "Ba 70%, Ta 18%"}, {"frequency_cm-1": 105, "symmetry": "A", "relative_intensity": 6, "raman_active": true, "kinetic_energy": "Ba 76%"}, {"frequency_cm-1": 107, "symmetry": "A", "relative_intensity": 11, "raman_active": true, "kinetic_energy": "Ta 42%, O 31%, Ba 26%"}, {"frequency_cm-1": 108, "symmetry": "A", "relative_intensity": 2, "raman_active": true, "kinetic_energy": "Ba 65%, O 20%, Ta 16%"}, {"frequency_cm-1": 109, "symmetry": "A", "relative_intensity": 8, "raman_active": true, "kinetic_energy": "Ba 56%, O 23%, Ta 21%"}, {"frequency_cm-1": 110, "symmetry": "A", "relative_intensity": 6, "raman_active": true, "kinetic_energy": "Ba 59%, O 24%, Ta 18%"}, {"frequency_cm-1": 113, "symmetry": "A", "relative_intensity": 9, "raman_active": true, "kinetic_energy": "Ba 53%, O 27%, Ta 20%"}, {"frequency_cm-1": 114, "symmetry": "A", "relative_intensity": 10, "raman_active": true, "kinetic_energy": "Ba 66%, O 20%"}, {"frequency_cm-1": 116, "symmetry": "A", "relative_intensity": 15, "raman_active": true, "kinetic_energy": "Ba 46%, O 29%, Ta 26%"}, {"frequency_cm-1": 116, "symmetry": "A", "relative_intensity": 16, "raman_active": true, "kinetic_energy": "Ba 58%, O 28%"}, {"frequency_cm-1": 119, "symmetry": "A", "relative_intensity": 16, "raman_active": true, "kinetic_energy": "Ba 49%, Ta 26%, O 25%"}, {"frequency_cm-1": 120, "symmetry": "A", "relative_intensity": 3, "raman_active": true, "kinetic_energy": "Ba 40%, Ta 35%, O 25%"}, {"frequency_cm-1": 121, "symmetry": "A", "relative_intensity": 4, "raman_active": true, "kinetic_energy": "Ba 53%, O 34%"}, {"frequency_cm-1": 124, "symmetry": "A", "relative_intensity": 2, "raman_active": true, "kinetic_energy": "Ba 56%, O 27%, Ta 17%"}, {"frequency_cm-1": 129, "symmetry": "A", "relative_intensity": 2, "raman_active": true, "kinetic_energy": "O 44%, Ba 31%, Ta 25%"}, {"frequency_cm-1": 130, "symmetry": "A", "relative_intensity": 0, "raman_active": true, "kinetic_energy": "Ba 60%, O 20%, Ta 20%"}, {"frequency_cm-1": 131, "symmetry": "A", "relative_intensity": 4, "raman_active": true, "kinetic_energy": "Ba 61%, O 22%, Ta 17%"}, {"frequency_cm-1": 132, "symmetry": "A", "relative_intensity": 6, "raman_active": true, "kinetic_energy": "Ba 39%, O 39%, Ta 22%"}, {"frequency_cm-1": 134, "symmetry": "A", "relative_intensity": 1, "raman_active": true, "kinetic_energy": "Ba 49%, O 27%, Ta 24%"}, {"frequency_cm-1": 137, "symmetry": "A", "relative_intensity": 3, "raman_active": true, "kinetic_energy": "Ba 71%, O 18%"}, {"frequency_cm-1": 138, "symmetry": "A", "relative_intensity": 2, "raman_active": true, "kinetic_energy": "Ba 60%, O 24%, Ta 16%"}, {"frequency_cm-1": 139, "symmetry": "A", "relative_intensity": 0, "raman_active": true, "kinetic_energy": "Ba 57%, Ta 23%, O 20%"}, {"frequency_cm-1": 143, "symmetry": "A", "relative_intensity": 4, "raman_active": true, "kinetic_energy": "Ba 60%, O 29%"}, {"frequency_cm-1": 144, "symmetry": "A", "relative_intensity": 9, "raman_active": true, "kinetic_energy": "Ba 59%, O 27%"}, {"frequency_cm-1": 146, "symmetry": "A", "relative_intensity": 3, "raman_active": true, "kinetic_energy": "Ba 46%, O 31%, Ta 23%"}, {"frequency_cm-1": 148, "symmetry": "A", "relative_intensity": 18, "raman_active": true, "kinetic_energy": "Ba 51%, O 28%, Ta 21%"}, {"frequency_cm-1": 150, "symmetry": "A", "relative_intensity": 9, "raman_active": true, "kinetic_energy": "Ba 47%, O 27%, Ta 26%"}, {"frequency_cm-1": 152, "symmetry": "A", "relative_intensity": 2, "raman_active": true, "kinetic_energy": "Ba 52%, O 28%, Ta 19%"}, {"frequency_cm-1": 157, "symmetry": "A", "relative_intensity": 0, "raman_active": true, "kinetic_energy": "O 58%, Ta 23%, Ba 19%"}, {"frequency_cm-1": 158, "symmetry": "A", "relative_intensity": 0, "raman_active": true, "kinetic_energy": "Ba 45%, O 30%, Ta 25%"}, {"frequency_cm-1": 160, "symmetry": "A", "relative_intensity": 4, "raman_active": true, "kinetic_energy": "O 50%, Ta 29%, Ba 20%"}, {"frequency_cm-1": 162, "symmetry": "A", "relative_intensity": 5, "raman_active": true, "kinetic_energy": "Ba 45%, O 38%, Ta 17%"}, {"frequency_cm-1": 165, "symmetry": "A", "relative_intensity": 3, "raman_active": true, "kinetic_energy": "Ba 46%, O 40%"}, {"frequency_cm-1": 169, "symmetry": "A", "relative_intensity": 5, "raman_active": true, "kinetic_energy": "O 45%, Ba 36%, Ta 19%"}, {"frequency_cm-1": 176, "symmetry": "A", "relative_intensity": 3, "raman_active": true, "kinetic_energy": "O 67%, Ta 18%, Ba 15%"}, {"frequency_cm-1": 179, "symmetry": "A", "relative_intensity": 4, "raman_active": true, "kinetic_energy": "O 72%, Ba 15%"}, {"frequency_cm-1": 184, "symmetry": "A", "relative_intensity": 1, "raman_active": true, "kinetic_energy": "O 83%"}, {"frequency_cm-1": 193, "symmetry": "A", "relative_intensity": 0, "raman_active": true, "kinetic_energy": "O 90%"}, {"frequency_cm-1": 202, "symmetry": "A", "relative_intensity": 1, "raman_active": true, "kinetic_energy": "O 88%"}, {"frequency_cm-1": 206, "symmetry": "A", "relative_intensity": 3, "raman_active": true, "kinetic_energy": "O 91%"}, {"frequency_cm-1": 208, "symmetry": "A", "relative_intensity": 8, "raman_active": true, "kinetic_energy": "O 83%"}, {"frequency_cm-1": 209, "symmetry": "A", "relative_intensity": 8, "raman_active": true, "kinetic_energy": "O 90%"}, {"frequency_cm-1": 216, "symmetry": "A", "relative_intensity": 0, "raman_active": true, "kinetic_energy": "O 88%"}, {"frequency_cm-1": 219, "symmetry": "A", "relative_intensity": 0, "raman_active": true, "kinetic_energy": "O 92%"}, {"frequency_cm-1": 222, "symmetry": "A", "relative_intensity": 7, "raman_active": true, "kinetic_energy": "O 83%"}, {"frequency_cm-1": 227, "symmetry": "A", "relative_intensity": 19, "raman_active": true, "kinetic_energy": "O 88%"}, {"frequency_cm-1": 235, "symmetry": "A", "relative_intensity": 13, "raman_active": true, "kinetic_energy": "O 91%"}, {"frequency_cm-1": 240, "symmetry": "A", "relative_intensity": 34, "raman_active": true, "kinetic_energy": "O 88%"}, {"frequency_cm-1": 243, "symmetry": "A", "relative_intensity": 3, "raman_active": true, "kinetic_energy": "O 96%"}, {"frequency_cm-1": 247, "symmetry": "A", "relative_intensity": 20, "raman_active": true, "kinetic_energy": "O 91%"}, {"frequency_cm-1": 252, "symmetry": "A", "relative_intensity": 24, "raman_active": true, "kinetic_energy": "O 91%"}, {"frequency_cm-1": 253, "symmetry": "A", "relative_intensity": 22, "raman_active": true, "kinetic_energy": "O 88%"}, {"frequency_cm-1": 264, "symmetry": "A", "relative_intensity": 63, "raman_active": true, "kinetic_energy": "O 86%"}, {"frequency_cm-1": 266, "symmetry": "A", "relative_intensity": 8, "raman_active": true, "kinetic_energy": "O 81%, Ta 16%"}, {"frequency_cm-1": 270, "symmetry": "A", "relative_intensity": 47, "raman_active": true, "kinetic_energy": "O 86%"}, {"frequency_cm-1": 275, "symmetry": "A", "relative_intensity": 57, "raman_active": true, "kinetic_energy": "O 83%"}, {"frequency_cm-1": 276, "symmetry": "A", "relative_intensity": 36, "raman_active": true, "kinetic_energy": "O 87%"}, {"frequency_cm-1": 286, "symmetry": "A", "relative_intensity": 4, "raman_active": true, "kinetic_energy": "O 89%"}, {"frequency_cm-1": 290, "symmetry": "A", "relative_intensity": 44, "raman_active": true, "kinetic_energy": "O 89%"}, {"frequency_cm-1": 297, "symmetry": "A", "relative_intensity": 100, "raman_active": true, "kinetic_energy": "O 81%, Ta 18%"}, {"frequency_cm-1": 300, "symmetry": "A", "relative_intensity": 6, "raman_active": true, "kinetic_energy": "O 89%"}, {"frequency_cm-1": 302, "symmetry": "A", "relative_intensity": 6, "raman_active": true, "kinetic_energy": "O 92%"}, {"frequency_cm-1": 307, "symmetry": "A", "relative_intensity": 24, "raman_active": true, "kinetic_energy": "O 88%"}, {"frequency_cm-1": 309, "symmetry": "A", "relative_intensity": 16, "raman_active": true, "kinetic_energy": "O 88%"}, {"frequency_cm-1": 313, "symmetry": "A", "relative_intensity": 4, "raman_active": true, "kinetic_energy": "O 89%"}, {"frequency_cm-1": 320, "symmetry": "A", "relative_intensity": 1, "raman_active": true, "kinetic_energy": "O 91%"}, {"frequency_cm-1": 323, "symmetry": "A", "relative_intensity": 7, "raman_active": true, "kinetic_energy": "O 88%"}, {"frequency_cm-1": 331, "symmetry": "A", "relative_intensity": 1, "raman_active": true, "kinetic_energy": "O 94%"}, {"frequency_cm-1": 336, "symmetry": "A", "relative_intensity": 22, "raman_active": true, "kinetic_energy": "O 88%"}, {"frequency_cm-1": 339, "symmetry": "A", "relative_intensity": 12, "raman_active": true, "kinetic_energy": "O 88%"}, {"frequency_cm-1": 341, "symmetry": "A", "relative_intensity": 4, "raman_active": true, "kinetic_energy": "O 90%"}, {"frequency_cm-1": 343, "symmetry": "A", "relative_intensity": 4, "raman_active": true, "kinetic_energy": "O 92%"}, {"frequency_cm-1": 352, "symmetry": "A", "relative_intensity": 2, "raman_active": true, "kinetic_energy": "O 91%"}, {"frequency_cm-1": 358, "symmetry": "A", "relative_intensity": 7, "raman_active": true, "kinetic_energy": "O 93%"}, {"frequency_cm-1": 360, "symmetry": "A", "relative_intensity": 3, "raman_active": true, "kinetic_energy": "O 95%"}, {"frequency_cm-1": 362, "symmetry": "A", "relative_intensity": 2, "raman_active": true, "kinetic_energy": "O 93%"}, {"frequency_cm-1": 377, "symmetry": "A", "relative_intensity": 0, "raman_active": true, "kinetic_energy": "O 98%"}, {"frequency_cm-1": 384, "symmetry": "A", "relative_intensity": 5, "raman_active": true, "kinetic_energy": "O 97%"}, {"frequency_cm-1": 395, "symmetry": "A", "relative_intensity": 0, "raman_active": true, "kinetic_energy": "O 95%"}, {"frequency_cm-1": 403, "symmetry": "A", "relative_intensity": 0, "raman_active": true, "kinetic_energy": "O 95%"}, {"frequency_cm-1": 405, "symmetry": "A", "relative_intensity": 3, "raman_active": true, "kinetic_energy": "O 94%"}, {"frequency_cm-1": 407, "symmetry": "A", "relative_intensity": 4, "raman_active": true, "kinetic_energy": "O 97%"}, {"frequency_cm-1": 409, "symmetry": "A", "relative_intensity": 2, "raman_active": true, "kinetic_energy": "O 97%"}, {"frequency_cm-1": 415, "symmetry": "A", "relative_intensity": 0, "raman_active": true, "kinetic_energy": "O 99%"}, {"frequency_cm-1": 425, "symmetry": "A", "relative_intensity": 0, "raman_active": true, "kinetic_energy": "O 100%"}, {"frequency_cm-1": 435, "symmetry": "A", "relative_intensity": 0, "raman_active": true, "kinetic_energy": "O 99%"}, {"frequency_cm-1": 452, "symmetry": "A", "relative_intensity": 3, "raman_active": true, "kinetic_energy": "O 99%", "motion": "stretches Ta–O"}, {"frequency_cm-1": 453, "symmetry": "A", "relative_intensity": 5, "raman_active": true, "kinetic_energy": "O 99%", "motion": "stretches Ta–O"}, {"frequency_cm-1": 489, "symmetry": "A", "relative_intensity": 5, "raman_active": true, "kinetic_energy": "O 96%", "motion": "stretches Ta–O"}, {"frequency_cm-1": 498, "symmetry": "A", "relative_intensity": 46, "raman_active": true, "kinetic_energy": "O 95%", "motion": "stretches Ta–O"}, {"frequency_cm-1": 501, "symmetry": "A", "relative_intensity": 49, "raman_active": true, "kinetic_energy": "O 95%", "motion": "stretches Ta–O"}, {"frequency_cm-1": 505, "symmetry": "A", "relative_intensity": 11, "raman_active": true, "kinetic_energy": "O 94%", "motion": "stretches Ta–O"}, {"frequency_cm-1": 507, "symmetry": "A", "relative_intensity": 82, "raman_active": true, "kinetic_energy": "O 95%", "motion": "stretches Ta–O"}, {"frequency_cm-1": 516, "symmetry": "A", "relative_intensity": 83, "raman_active": true, "kinetic_energy": "O 94%", "motion": "stretches Ta–O"}, {"frequency_cm-1": 524, "symmetry": "A", "relative_intensity": 21, "raman_active": true, "kinetic_energy": "O 93%", "motion": "stretches Ta–O"}, {"frequency_cm-1": 526, "symmetry": "A", "relative_intensity": 32, "raman_active": true, "kinetic_energy": "O 93%", "motion": "stretches Ta–O"}, {"frequency_cm-1": 530, "symmetry": "A", "relative_intensity": 70, "raman_active": true, "kinetic_energy": "O 92%", "motion": "stretches Ta–O"}, {"frequency_cm-1": 536, "symmetry": "A", "relative_intensity": 60, "raman_active": true, "kinetic_energy": "O 94%", "motion": "stretches Ta–O"}, {"frequency_cm-1": 547, "symmetry": "A", "relative_intensity": 11, "raman_active": true, "kinetic_energy": "O 99%", "motion": "stretches Ta–O"}, {"frequency_cm-1": 553, "symmetry": "A", "relative_intensity": 8, "raman_active": true, "kinetic_energy": "O 99%", "motion": "stretches Ta–O"}, {"frequency_cm-1": 559, "symmetry": "A", "relative_intensity": 4, "raman_active": true, "kinetic_energy": "O 98%", "motion": "stretches Ta–O"}, {"frequency_cm-1": 593, "symmetry": "A", "relative_intensity": 53, "raman_active": true, "kinetic_energy": "O 97%", "motion": "stretches Ta–O"}, {"frequency_cm-1": 609, "symmetry": "A", "relative_intensity": 71, "raman_active": true, "kinetic_energy": "O 95%", "motion": "stretches Ta–O"}, {"frequency_cm-1": 621, "symmetry": "A", "relative_intensity": 22, "raman_active": true, "kinetic_energy": "O 94%", "motion": "stretches Ta–O"}, {"frequency_cm-1": 627, "symmetry": "A", "relative_intensity": 5, "raman_active": true, "kinetic_energy": "O 93%", "motion": "stretches Ta–O"}, {"frequency_cm-1": 633, "symmetry": "A", "relative_intensity": 45, "raman_active": true, "kinetic_energy": "O 94%", "motion": "stretches Ta–O"}, {"frequency_cm-1": 656, "symmetry": "A", "relative_intensity": 42, "raman_active": true, "kinetic_energy": "O 94%", "motion": "stretches Ta–O"}, {"frequency_cm-1": 670, "symmetry": "A", "relative_intensity": 9, "raman_active": true, "kinetic_energy": "O 95%", "motion": "stretches Ta–O"}, {"frequency_cm-1": 677, "symmetry": "A", "relative_intensity": 12, "raman_active": true, "kinetic_energy": "O 94%", "motion": "stretches Ta–O"}, {"frequency_cm-1": 702, "symmetry": "A", "relative_intensity": 9, "raman_active": true, "kinetic_energy": "O 94%", "motion": "stretches Ta–O"}, {"frequency_cm-1": 725, "symmetry": "A", "relative_intensity": 2, "raman_active": true, "kinetic_energy": "O 99%", "motion": "stretches Ta–O"}, {"frequency_cm-1": 779, "symmetry": "A", "relative_intensity": 7, "raman_active": true, "kinetic_energy": "O 98%", "motion": "stretches Ta–O"}, {"frequency_cm-1": 783, "symmetry": "A", "relative_intensity": 4, "raman_active": true, "kinetic_energy": "O 98%", "motion": "stretches Ta–O"}, {"frequency_cm-1": 786, "symmetry": "A", "relative_intensity": 4, "raman_active": true, "kinetic_energy": "O 98%", "motion": "stretches Ta–O"}, {"frequency_cm-1": 789, "symmetry": "A", "relative_intensity": 8, "raman_active": true, "kinetic_energy": "O 98%", "motion": "stretches Ta–O"}, {"frequency_cm-1": 800, "symmetry": "A", "relative_intensity": 8, "raman_active": true, "kinetic_energy": "O 99%", "motion": "stretches Ta–O"}]}, "ground_state": {"method": "r²SCAN", "program": "dft", "energy_above_hull_meV_per_atom": 21, "magnetic_order": "ferromagnetic", "kind_of_order_is_decided_in_this_method": false}, "notes_on_the_results": {"notes": ["The second strongest line, at 516 cm⁻¹, is 83% as strong as the strongest, so a small error could make them change places.", "The Born charges, as means over directions and each element's atoms, are 2.82 for Ba, 5.25 for Ta and −2.37 for O. A line's dipole needn't follow from the mean Born charges, since their principal values run from 2.31 to 3.35 for Ba, from 2.72 to 6.21 for Ta and from −4.35 to −0.47 for O.", "The polar mode at 37 cm⁻¹ is so soft that it would need more k-points than we allow.", "The remaining notes are on the crystal's structure and ground state.", "The crystal's relaxation moved far from the starting structure.", "The magnetic order is undecided, since the lowest states are too close to rank with confidence."]}, "run_times": {"this_property": ["r²SCAN finite-difference Γ-point phonons with their ground state (50 atoms, 36 k-points, spin-polarised): 5.5 h on 16 vCPUs (Intel Xeon).", "r²SCAN single point with Berry-phase polarisation, 301 runs (50 atoms, 4×4×4 k-mesh, spin-polarised): 85 s to 7.1 min each on 16 vCPUs, summing to 16 h.", "HSE06 single point (50 atoms, 12 k-points, spin-polarised): 6.4 min on 16 vCPUs (Intel Xeon).", "HSE06 DFPT permittivity and Born charges with their ground state (50 atoms, 12 k-points, further k-points of its own for the field's response, spin-polarised): 74 min on 32 vCPUs (Intel Xeon).", "Together these used 388 vCPU-hours."]}}